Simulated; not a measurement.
{"formula": "CsGaH4", "space_group": "Pnma", "property": "band gap under pressure", "method": {"name": "r²SCAN, from cells of slightly less and more volume with the shape and atoms relaxed, at 0 K", "program": "dft", "known_error": "In our tests of r²SCAN on nine mostly stiff crystals without moments, the gap's dE/d ln V was on average 1.0 eV from the measured one and its dE/dP 7 meV per GPa, though a soft crystal's error per GPa can be many times that."}, "notes": ["The remaining notes are on the crystal's structure and ground state.", "The gap in r²SCAN is typically 20 to 30% too narrow, by our tests."], "caution": "Some of these results are doubtful; see the notes after them.", "structure": {"cell": {"a": 9.974, "b": 5.839, "c": 7.95}, "sites": [["Cs", "4c", 0.1966, 0.25, 0.1517], ["Ga", "4c", 0.0405, 0.25, 0.704], ["H", "4c", 0.1323, 0.25, 0.5416], ["H", "4c", 0.3853, 0.25, 0.8385], ["H", "8d", 0.0735, 0.0298, 0.815]], "relaxed_in": "r²SCAN", "starting_structure": "a calculated one from the Open Quantum Materials Database"}, "values": {"gap_slope_with_pressure_meV_per_GPa": null, "gap_slope_with_log_volume_eV": null, "least_direct_gap_slope_with_log_volume_eV": null, "hydrostatic_bulk_modulus_GPa": 9.6}, "ground_state": {"method": "r²SCAN", "program": "dft", "energy_above_hull_meV_per_atom": 0, "band_gap_eV": 5.29, "magnetic_order": "none"}, "notes_on_the_results": {"notes": ["With 2% less and more volume (steps of 0.02 in ln V), and the shape and atoms relaxed, the pressure changes by +0.20 and −0.18 GPa, which is a bulk modulus of 9.6 GPa. Each 1% of volume changes a by 0.30%, b by 0.39% and c by 0.31%.", "The r²SCAN gap changes by −6 meV when squeezed and by +24 meV when stretched. Those make no single slope. The squeezed side alone gives a dE/d ln V of 0.29 eV and the stretched side 1.22, and neither counts as a result.", "The least direct gap changes by −6 meV when squeezed and by +24 meV when stretched. Those make no single slope. The squeezed side alone gives a dE/d ln V of 0.29 eV and the stretched side 1.22, and neither counts as a result."]}, "run_times": {"this_property": ["r²SCAN relaxation in a fixed cell, 8 runs (24 atoms, 90 k-points): from 11 s (1 step) to 29 s (7 steps) on 16 vCPUs (AMD EPYC), summing to 2.8 min.", "r²SCAN single point with band energies, 3 runs (24 atoms, 24 k-points, bands at 52 k-points): 8 to 12 s each on 16 vCPUs (AMD EPYC), summing to 31 s.", "Together these used 54 vCPU-minutes."]}}